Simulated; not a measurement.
{"material": "amorphous Mo₃₈Si₃₁W₁₈Ni₁₃", "family": "amorphous metals", "design": {"base": "Mo", "second": "Ni", "second_percent": 13, "third": "W", "third_percent": 18, "fourth": "Si", "fourth_percent": 31}, "nominal_atomic_percent": {"Mo": 38.0, "Ni": 13.0, "Si": 31.0, "W": 18.0}, "method": "The learned potential PET-MAD-S 1.6 cooled 6 melts of about 100 atoms (starting temperature 2500 to 2900 K) at 27 to 32 K/ps, with its pressure corrected to DFT's, to 45% of their starting temperature, and then to 300 K in a few ps. r²SCAN then relaxed each glass's atoms and volume at 0 K. So fast a quench leaves more disorder than a real glass has, and the composition may really crystallise or unmix. VASP then calculated the cells in r²SCAN at one k-point, without spin. A cell counts as relaxed if no force is over 0.15 eV/Å. For the moduli, our DFT code relaxed the atoms of each cell further, to a tolerance of 0.01 eV/Å, in r²SCAN at one k-point, at VASP's volume and with spin treated as in VASP. In the cells that gave moduli, no atom moved by more than 0.05 Å. Our DFT code then relaxed the atoms again under each of six strains, at ±1%. A cell gives no moduli if an atom then moves by over 0.15 Å. One k-point is coarse for a metal, so a finer mesh could move the moduli either way. The moduli are Voigt's averages, an upper bound. Neighbours are counted within the mean of their solid-angle shells, and their means are over the atoms. The mean bond length averages each kind of bond's median. The formation energy is from the elements' crystals and molecules, whose runs had their own cutoff and k-meshes, with no correction.", "check_against_measurements": {"summary": "Against measurements on amorphous metals, this method's mean error, and its root-mean-square error in a change, were: density 3% high and 9% (31 cases); Young's modulus 9% low and 17% (58 cases, and 2 with no value). Over amorphous materials of all sorts, they were 1% high and 2% for 50 bond lengths, and 1% high and 13% for 53 coordination numbers. No formation energy or thermal conductivity was compared. Magnetisations were compared almost only for alloys rich in Fe, Co and Ni. The spins start parallel, so a dilute alloy can keep a moment here and really be no ferromagnet, as Co₄₅Y₅₅ did, with 0.12 T. Moduli for which DFT relaxed the atoms under strain, as here, weren't compared with measurements. In those that were, a learned potential proposed how the atoms shift, which relaxes them less fully, and so gives stiffer values. So this record's method is probably further below measured moduli, on average, than that comparison shows.", "properties": {"density": {"bar": "missed, with an error in a change of 9%, against a bar of 5.5% and 80% for predicting no change", "least_change_taken_as_resolved": "10%"}, "Young's modulus": {"bar": "unchecked", "least_change_taken_as_resolved": "22%"}}}, "caution": "Some of these results are doubtful; see the notes after them.", "density_g_per_cm3": {"mean": 9.996, "standard_error": 0.014, "cells": 6}, "youngs_modulus_gpa": {"mean": 189.401, "standard_error": 4.517, "cells": 6}, "mean_coordination": {"mean": 12.183, "standard_error": 0.02, "cells": 6}, "mean_bond_length_angstrom": {"mean": 2.733, "standard_error": 0.001, "cells": 6}, "formation_energy_ev_per_atom": {"mean": -0.073, "standard_error": 0.005, "cells": 6}, "reuss_lower_bound_on_youngs_modulus_gpa": 182.925, "neighbours": {"Mo": {"Mo": {"number": 5.14, "median_distance_angstrom": 2.951}, "Ni": {"number": 1.478, "median_distance_angstrom": 2.779}, "Si": {"number": 4.118, "median_distance_angstrom": 2.617}, "W": {"number": 2.513, "median_distance_angstrom": 2.923}}, "Ni": {"Mo": {"number": 4.321, "median_distance_angstrom": 2.779}, "Ni": {"number": 1.205, "median_distance_angstrom": 2.556}, "Si": {"number": 3.872, "median_distance_angstrom": 2.34}, "W": {"number": 1.91, "median_distance_angstrom": 2.722}}, "Si": {"Mo": {"number": 5.048, "median_distance_angstrom": 2.617}, "Ni": {"number": 1.624, "median_distance_angstrom": 2.34}, "Si": {"number": 1.774, "median_distance_angstrom": 2.726}, "W": {"number": 2.199, "median_distance_angstrom": 2.634}}, "W": {"Mo": {"number": 5.306, "median_distance_angstrom": 2.923}, "Ni": {"number": 1.38, "median_distance_angstrom": 2.722}, "Si": {"number": 3.787, "median_distance_angstrom": 2.634}, "W": {"number": 2.741, "median_distance_angstrom": 2.91}}}, "notes_on_the_results": {"remarks": ["For Si–Si, over half of the pairs counted lie more than 0.4 Å beyond the sum of their covalent radii, so the figures may take in near contacts as well as bonds."]}, "run_times": ["tight r²SCAN relaxation in our DFT code, 6 runs (100 atoms): 26 to 75 s each on 16 vCPUs (AMD EPYC, Intel Xeon).", "r²SCAN relaxations in our DFT code at a strain of each sign, 36 runs (100 atoms): 56 to 215 s each on 16 vCPUs (AMD EPYC, Intel Xeon)."]}